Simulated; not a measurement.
{"formula": "Cs3Rb2AtO6", "space_group": "C2/m", "property": "spin–orbit splittings at the band edges", "method": {"name": "r²SCAN with spin–orbit coupling", "program": "dft", "known_error": "In our tests on 11 semiconductors with no atom heavier than tellurium, r²SCAN's split-off energies were typically 5% under the measured ones (in Carrier and Wei, arXiv:cond-mat/0403409), while its gaps are usually too narrow, and its spin splittings have had only one test against measurement (Sakano et al., arXiv:1205.3005)."}, "notes": ["The bands, and so the gap, were made self-consistent with spin–orbit coupling, with no atom moved.", "The crystal has an inversion, which with time reversal keeps every level twofold, so no band's spins are split.", "Coordinates of k are in the reciprocal axes of the conventional cell.", "The remaining notes are on the crystal's structure and ground state.", "Nearly all the compounds of At from which the hull is built are copies of like elements' compounds, so a missing competing phase is likelier than usual.", "Spin–orbit coupling, left out unless a result names it, is strong in At. In our r²SCAN tests it raised four astatides' formation energies by 0.2 eV per At atom, lowered KAtF₄'s by as much, and narrowed the astatides' gaps by up to 0.9 eV.", "The gap in r²SCAN is typically 20 to 30% too narrow, by our tests."], "structure": {"cell": {"a": 6.906, "b": 11.884, "c": 6.858, "beta": 108.8}, "sites": [["Cs", "2a", 0, 0, 0], ["Cs", "4g", 0, 0.3269, 0], ["Rb", "4h", 0, 0.1659, 0.5], ["At", "2d", 0, 0.5, 0.5], ["O", "4i", 0.3246, 0, 0.6877], ["O", "8j", 0.1799, 0.3797, 0.6771]], "relaxed_in": "r²SCAN", "starting_structure": "a guess, made by putting other elements into another crystal's structure, with its cell estimated from like compounds, by learned potentials and a fit to DFT's volumes"}, "values": {"r²SCAN_gap_without_the_coupling_eV": 1.58, "r²SCAN_gap_with_the_coupling_eV": 1.61, "valence_top_at": "zone-boundary point k = (0, 0, 0.5)", "conduction_bottom_at": "Γ", "valence_spin_splitting_meV": 0, "valence_spin_splitting_coefficient_α_eV_Å": 0, "conduction_spin_splitting_meV": 0, "conduction_spin_splitting_coefficient_α_eV_Å": 0}, "ground_state": {"method": "r²SCAN", "program": "dft", "energy_above_hull_meV_per_atom": 0, "magnetic_order": "none"}, "notes_on_the_results": {"notes": ["Without the coupling, the valence edge at the zone-boundary point k = (0, 0, 0.5) has three levels within 192 meV. With it, the second pair of levels there lies 109 meV lower than the first, and the third 193 meV lower. The closest fit to one threefold level has a split-off energy of 21 meV. That doesn't count as a value, since unrelated levels can fit so small an energy by chance.", "Without the coupling, the conduction edge isn't a threefold level that lies clear of the other bands, so it gets no split-off energy."]}, "run_times": {"this_property": ["r²SCAN+SOC single point with band energies (12 atoms, 36 k-points, with a search for the band edges over many further k-points): 2.7 min on 16 vCPUs (AMD EPYC)."]}}